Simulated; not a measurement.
{"formula": "RbBaVSe4", "space_group": "P2_1/m", "property": "spin–orbit splittings at the band edges", "method": {"name": "r²SCAN with spin–orbit coupling", "program": "dft", "known_error": "In our tests on 11 semiconductors with no atom heavier than tellurium, r²SCAN's split-off energies were typically 5% under the measured ones (in Carrier and Wei, arXiv:cond-mat/0403409), while its gaps are usually too narrow, and its spin splittings have had only one test against measurement (Sakano et al., arXiv:1205.3005)."}, "notes": ["The bands, and so the gap, were made self-consistent with spin–orbit coupling, with no atom moved.", "The crystal has an inversion, which with time reversal keeps every level twofold, so no band's spins are split.", "Coordinates of k are in the reciprocal axes of the conventional cell.", "The remaining notes are on the crystal's structure and ground state.", "The gap in r²SCAN+rVV10 is typically 20 to 30% too narrow, by our tests."], "structure": {"cell": {"a": 6.827, "b": 7.008, "c": 9.674, "beta": 109.51}, "sites": [["Rb", "2e", 0.172, 0.25, 0.4086], ["Ba", "2e", 0.2828, 0.25, 0.9693], ["V", "2e", 0.6741, 0.25, 0.786], ["Se", "2e", 0.8409, 0.25, 0.0361], ["Se", "2e", 0.8981, 0.25, 0.6593], ["Se", "4f", 0.4626, 0.5067, 0.7281]], "relaxed_in": "r²SCAN+rVV10", "starting_structure": "a calculated one from the Alexandria database"}, "values": {"r²SCAN_gap_without_the_coupling_eV": 1.29, "r²SCAN_gap_with_the_coupling_eV": 1.28, "valence_top_at": "zone-boundary point k = (0.5, 0, 0)", "conduction_bottom_at": "near k = (0.08, 0, −0.08)", "valence_spin_splitting_meV": 0, "valence_spin_splitting_coefficient_α_eV_Å": 0, "conduction_spin_splitting_meV": 0, "conduction_spin_splitting_coefficient_α_eV_Å": 0}, "ground_state": {"method": "r²SCAN+rVV10", "program": "dft", "energy_above_hull_meV_per_atom": 0, "magnetic_order": "none"}, "notes_on_the_results": {"notes": ["Without the coupling, neither edge is a threefold level that lies clear of the other bands, so no split-off energy is given."]}, "run_times": {"this_property": ["r²SCAN single point, 2 runs (14 atoms): 8 s (24 k-points) and 49 s (90 k-points) on 4 vCPUs.", "r²SCAN single point with band energies, 2 runs (14 atoms, 24 k-points): 9 s (bands at 32 k-points) and 21 s (bands at 76 k-points) on 16 vCPUs (Intel Xeon).", "r²SCAN single point with band energies (14 atoms, 24 k-points, bands at 11 k-points): 18 s on 4 vCPUs (Intel Xeon).", "r²SCAN+SOC single point with band energies (14 atoms, 24 k-points, with a search for the band edges over many further k-points): 24 s on 16 vCPUs (AMD EPYC).", "Together these used 19 vCPU-minutes."]}}